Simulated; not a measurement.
{"formula": "Na3TaF8", "space_group": "C2/c", "property": "Seebeck coefficient against doping and temperature", "of": {"carriers": "holes"}, "method": {"name": "Boltzmann equation at a constant relaxation time, on r²SCAN's bands with spin–orbit coupling", "program": "The DFT code and BoltzTraP2 26.3.1", "known_error": "In our only tests with gaps over 1 eV in r²SCAN, on three oxides and TiCoSb, whose gaps reach 2.2 eV, it fell short of all 14 measured coefficients, typically by a third. Our checks add no k-points between the lines that a note describes, so a value can occasionally be off by several times what they show, above all where many bands cross near an edge, as in a supercell."}, "notes": ["Each mass is that of one parabolic band with as many holes and the same conductivity or Seebeck coefficient.", "The values without an axis are for grains of all orientations side by side. In so low a symmetry the axes are the conductivity's principal ones, which are found anew at each doping and temperature.", "While one sign of carrier conducts, the coefficient depends on how the relaxation time changes with energy, and not on its length. The second set of values has scattering in proportion to the density of states, which in doped crystals missed measurements by more, nearly always falling short, and sometimes had the wrong sign.", "Doping only moves the Fermi level in the static crystal's bands, which is crude at 10²¹ per cm³. Phonon drag and polarons are left out, and whether the crystal can be so doped or so heated isn't calculated.", "The remaining notes are on the crystal's structure and ground state.", "The gap of a halide in r²SCAN is typically 25 to 35% too narrow, by our tests."], "caution": "Some of these results are doubtful; see the notes after them.", "structure": {"cell": {"a": 11.506, "b": 5.336, "c": 11.084, "beta": 120.81}, "sites": [["Na", "4c", 0.25, 0.25, 0], ["Na", "8f", 0.1352, 0.2421, 0.6008], ["Ta", "4e", 0, 0.3164, 0.25], ["F", "8f", 0.0575, 0.4614, 0.9174], ["F", "8f", 0.062, 0.1276, 0.1387], ["F", "8f", 0.1563, 0.1102, 0.3909], ["F", "8f", 0.1676, 0.487, 0.7858]], "relaxed_in": "r²SCAN", "starting_structure": "a measured one from the Crystallography Open Database"}, "values": {"net_doping_per_cm3": [1e+18, 1e+19, 1e+20, 1e+21], "seebeck_coefficient_microvolt_per_K": {"300 K": [796, 597, 399, 200], "600 K": [831, 632, 434, 233], "900 K": [854, 655, 457, 257]}, "seebeck_coefficient_with_scattering_by_density_of_states_microvolt_per_K": {"300 K": [776, 578, 380, 188], "600 K": [836, 637, 439, 240], "900 K": [861, 663, 464, 265]}, "seebeck_coefficient_by_axis_microvolt_per_K": {"best conducting": {"300 K": [791, 593, 394, 196], "600 K": [825, 626, 428, 227], "900 K": [845, 647, 448, 247]}, "second": {"300 K": [824, 626, 427, 227], "600 K": [847, 649, 450, 248], "900 K": [867, 668, 470, 270]}, "third": {"300 K": [774, 576, 377, 177], "600 K": [826, 627, 429, 230], "900 K": [865, 667, 468, 271]}}, "conductivity_over_relaxation_time_1e18_per_ohm_m_s": {"300 K": [0.0013, 0.013, 0.13, 1.2], "600 K": [0.00076, 0.0076, 0.075, 0.71], "900 K": [0.00054, 0.0054, 0.054, 0.51]}, "conductivity_over_relaxation_time_by_axis_1e18_per_ohm_m_s": {"best conducting": {"300 K": [0.0024, 0.024, 0.24, 2.2], "600 K": [0.0014, 0.014, 0.14, 1.3], "900 K": [0.00096, 0.0096, 0.095, 0.9]}, "second": {"300 K": [0.00083, 0.0083, 0.083, 0.8], "600 K": [0.00059, 0.0059, 0.058, 0.56], "900 K": [0.00045, 0.0045, 0.045, 0.43]}, "third": {"300 K": [0.00055, 0.0055, 0.054, 0.47], "600 K": [0.00029, 0.0029, 0.029, 0.26], "900 K": [0.00021, 0.0021, 0.021, 0.2]}}, "fermi_level_below_the_valence_band_top_eV": {"300 K": [-0.19, -0.13, -0.07, -0.01], "600 K": [-0.43, -0.31, -0.19, -0.07], "900 K": [-0.68, -0.5, -0.32, -0.14]}, "conductivity_mass_in_electron_masses": {"300 K": [22, 22, 22, 24], "600 K": [37, 37, 37, 40], "900 K": [52, 52, 53, 55]}, "seebeck_mass_in_electron_masses": {"300 K": [10, 10, 10, 9.6], "600 K": [6.8, 6.8, 6.8, 6.3], "900 K": [5.4, 5.4, 5.4, 5.1]}, "highest_power_factor_over_relaxation_time_1e10_W_per_m_K2_s": {"300 K": 4.6, "600 K": 3.8, "900 K": 3.4}, "doping_at_that_power_factor_per_cm3": {"300 K": 1e+21, "600 K": 1e+21, "900 K": 1e+21}, "seebeck_coefficient_at_that_power_factor_microvolt_per_K": {"300 K": 200, "600 K": 233, "900 K": 257}, "gap_of_these_bands_eV": 5.64}, "ground_state": {"method": "r²SCAN", "program": "dft", "energy_above_hull_meV_per_atom": 0, "magnetic_order": "none"}, "notes_on_the_results": {"notes": ["The holes are so heavy that they may hop rather than move in bands, which the calculation assumes.", "The bands have a gap of 5.64 eV, against a gap of 5.65 eV without spin–orbit coupling.", "Within 0.3 eV of their top, the valence bands have maxima at Γ (one valley), at the zone-boundary point k = (1, 0, 0) (one valley, 0.05 eV lower), at the zone-boundary point k = (1, 0, 0) (one valley, 0.20 eV lower) and at the zone-boundary point k = (1, 0, −0.5) (one valley, 0.21 eV lower). Here k is in the reciprocal axes of the conventional cell. Valleys with a barrier of under 15 meV between them count as one. Where two bands cross, the interpolation can make the crossing look like a valley.", "The sums count the calculated bands' states within 1.2 eV of the band edges, with BoltzTraP2's limit on the Fermi function's argument (fd._FD_XMAX) set to 60. For the second set, our script finds the mean squared velocity at each energy in bins of 0.005 meV, on up to eight randomly shifted k-meshes.", "BoltzTraP2 interpolated the bands from 638 k-points that symmetry leaves distinct, and misses further points near the edges by about 1 meV. The crystal's lattice planes lie up to 9.5 Å apart, so each k-point near a band edge was put on a line of 16 across the zone, at right angles to those planes. As a check, the sums were repeated with lines of half as many, and with a Fourier series that is smoother from one line to the next, each time with other random shifts. That changes the given tables of Seebeck coefficients and conductivities by 3% or less, with a coefficient's size taken as at least 86 μV/K and at most 500.", "The highest power factor is sought among the dopings of 10¹⁷ to 10²¹ per cm³ that give the coefficient the carriers' own sign, and leave the Fermi level within 0.5 eV of the gap. At 300, 600 and 900 K it is still rising at one of those limits.", "The remaining notes are on the crystal's structure and ground state.", "Learned potentials relaxed some other structures of this formula and put them higher, and DFT didn't calculate them, so one may still be lower."]}, "run_times": {"this_property": ["r²SCAN+SOC single point with band energies, 2 runs (24 atoms, 50 k-points): 25 s (bands at 40 k-points) and 27 s (bands at 46 k-points) on 16 vCPUs (AMD EPYC).", "r²SCAN+SOC single point with band energies, 3 runs (24 atoms, 50 k-points): from 2.9 min (bands at 200 k-points) to 7.0 min (bands at 199 k-points) on 16 vCPUs (Intel Xeon), summing to 14 min.", "BoltzTraP2, band interpolation and Boltzmann transport, 3 runs (24 atoms, 20 bands): from 16 s (326 irreducible k-points) to 27 s (638 irreducible k-points) on 4 vCPUs (AMD EPYC), summing to 64 s.", "BoltzTraP2, band interpolation and search for valleys (24 atoms, 20 bands, 46 irreducible k-points): 3 s on 4 vCPUs (AMD EPYC).", "Together these used 4.1 vCPU-hours."]}}